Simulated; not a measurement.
{"material": "Na on Ga₂AsSb(001)", "family": "semiconductors under one contact", "design": {"semiconductor": "Ga2AsSb", "face": "(001)", "contact": "Na"}, "name": "Na on Ga₂AsSb(001)", "semiconductor": "Ga2AsSb", "semiconductor_face": "(001)", "contact": "Na", "contact_structure": "bcc", "contact_space_group": "Im-3m", "spin": "none, so any magnetic order is left out", "terminating_element": null, "segregated_element": null, "method": "Periodic cells of alternating semiconductor and contact, each with two interfaces and its own orientation of the contact, which takes the strain. The learned potential PET-MAD chose each cell's endings and arrangement. Our DFT code then relaxed all but the semiconductor's middle in r²SCAN (with that build's own PAW datasets, at 480 eV). That build's own runs of the bulk crystals set its energies and levels against tables of the crystals' lattices, energies of formation and HSE06 band edges. Those tables and the comparison with measurements were made beforehand, with older builds of our DFT code. A barrier joins r²SCAN's Fermi level to the bulk's HSE06 band edges through the electrostatic potential in that middle, with spin–orbit coupling in the valence edge. It and the interface energy are means of the cell's two interfaces. The interface energy is against the bulk semiconductor and the strained contact, whose strain energy is the learned potential's, at the chemical potentials given, which are in the middle of any range that is left free, and against the pure element for any added atoms. That with no reservoir has each cell at the potentials that favour it least, of those that the two crystals allow with the difference between the two mixed elements held as given. A relaxation has settled once its forces are under 0.12 eV/Å and the next step promises under 0.03 eV, or once they are under 0.35 eV/Å and two steps have gained under 0.03 eV.", "check_against_measurements": {"summary": "The calculated electron barriers were compared with 84 published values, for cleanly laid metals and a few silicides on 16 semiconductors, and their difference between two semiconductors under one contact was 0.42 eV off (root mean square), or 0.38 eV without two partly finished cases. Diamond, SiC, GaN and ZnO were then set aside, as their barriers had been 0.6 to 1.2 eV off in separate checks of changing the contact, and on the other eleven it was 0.30 eV off, against 0.58 eV for predicting none, with barriers that were 0.16 eV too low on average, and nearly 0.4 eV on ZnS, ZnTe and CdTe. The difference between two contacts on one III–V crystal was worse than predicting none, and so was that between two nitrides or other such compounds on Si or Ge. On Ge, counting a later comparison, six of the seven contacts that were calculated under 0.35 eV measure 0.49 to 0.60. The ordered alloys, InAs, GaSb, AlSb, AlP, BP, BAs, BeTe, CdSe, the polar faces of CdS, compound contacts on any of these but Si and Ge, hole barriers, interface energies and the effect of changing the face are unchecked.", "properties": {"electron barrier": {"bar": "missed, with an error in a change of 0.42 eV, against a bar of 0.40 and 1.50 for predicting no change, once two partly finished cases are counted", "least_change_taken_as_resolved": "0.45 eV"}}, "failed": {"a barrier's change between two contacts on one III–V crystal": "an error in a change of 0.22 eV, against a bar of 0.40 and 0.17 for predicting no change", "a barrier's change between two nitrides or other such compounds on Si or Ge": "an error in a change of 0.36 eV, against a bar of 0.40 and 0.26 for predicting no change"}}, "notes": ["arsenic's chemical potential is against its layers as r²SCAN relaxed them, which lie much further apart than in grey arsenic", "every interface is clean and at 0 K; the search lets the outer 3 to 4 Å of each crystal mix, which for a reactive metal can take up most or all of the contact, as that may be only 11 Å thick", "the search is short and can miss the lowest arrangement, and the barriers have no image lowering or band bending", "the k-mesh is shifted to leave out the zone's centre, so states at a band's very edge aren't sampled; a negative barrier means that the Fermi level lies in the band, and its size is rough", "VASP supplied the band edges' small steps from the k-mesh to the true extrema, and the spin–orbit shift", "the two mixed elements' chemical potentials differ as the energies of formation of GaAs and GaSb do, or as nearly as the contact allows", "Ga₂AsSb is an ordered crystal, which stands for the alloy with equal parts", "a parent compound's calculated gap is 0.2 to 0.4 eV too narrow, so this crystal's is probably narrower than the real alloy's"], "caution": "Some of these results are doubtful; see the notes after them.", "electron_barrier_eV": 0.04, "hole_barrier_eV": 0.37, "hse06_band_gap_eV": 0.41, "interface_energy_J_per_m2": -1.16, "interface_energy_with_no_reservoir_J_per_m2": -1.01, "values_are": "means over the cells", "cells_without_a_result": 0, "barrier_standard_error_eV": 0.12, "barrier_standard_error_is": "from the difference between a cell's two interfaces", "chemical_potentials_against_the_elements_eV": {"Ga": -0.2, "As": -0.63, "Sb": -0.2, "Na": 0.0}, "cells": [{"contact_face": "(110)", "contact_strains_percent": [-0.1, -1.1], "area_angstrom2": 87.2, "formula": "As21Ga40Na33Sb26", "electron_barrier_eV": 0.02, "hole_barrier_eV": 0.4, "interface_energy_J_per_m2": -1.27, "rough_electron_barriers_at_the_semiconductors_upper_and_lower_faces_from_the_field_in_its_middle_eV": [0.24, -0.21], "depth_of_the_deepest_atom_whose_bonding_differs_from_the_bulks_angstrom": 4.5, "k_mesh": [6, 2, 1], "largest_force_eV_per_angstrom": 0.065, "relaxation_settled": true, "thickest_mixed_layer_angstrom": 7.3, "contact_atoms": 33, "contact_atoms_over_3.6_angstrom_from_the_semiconductors": 0, "structure_from_the_learned_potential": {"lattice_angstrom": [[4.176, 4.176, 0.0], [-12.527, 8.351, 0.0], [-4.711, 4.254, 36.491]], "species": ["Sb", "Na", "Na", "Na", "Na", "Na", "Sb", "As", "Na", "Na", "Na", "Sb", "Sb", "Na", "Na", "Na", "Na", "Ga", "Ga", "Ga", "Ga", "Ga", "Na", "Na", "As", "As", "As", "As", "As", "Ga", "Ga", "Ga", "Ga", "Ga", "Sb", "Sb", "Sb", "Sb", "Sb", "Ga", "Ga", "Ga", "Ga", "Ga", "As", "As", "As", "As", "As", "Ga", "Ga", "Ga", "Ga", "Ga", "Sb", "Sb", "Sb", "Sb", "Sb", "Ga", "Ga", "Ga", "Ga", "Ga", "As", "As", "As", "As", "As", "Ga", "Ga", "Ga", "Ga", "Ga", "Sb", "Sb", "Sb", "Sb", "Sb", "Ga", "Ga", "Ga", "Ga", "Ga", "As", "As", "As", "As", "Na", "As", "Na", "Ga", "Ga", "Ga", "Ga", "Ga", "Na", "Sb", "Na", "Sb", "Sb", "Sb", "Na", "Na", "Na", "Na", "Na", "Na", "Na", "Na", "Sb", "Sb", "Sb", "Na", "Na", "Na", "Na", "Na", "Na", "Na"], "cartesian_positions_angstrom": [[1.532, 3.575, -14.6], [-5.828, 5.843, -13.679], [-8.017, 11.679, -13.766], [-8.812, 7.347, -14.145], [-1.162, 2.28, -13.714], [-0.34, 6.026, -13.869], [-6.253, 8.964, -13.476], [-3.116, 4.685, -13.327], [-3.848, 7.978, -11.707], [-9.167, 9.73, -11.456], [1.28, 3.58, -11.48], [0.158, 0.512, -11.042], [-4.788, 4.664, -11.048], [-1.773, 5.879, -10.863], [-2.128, 2.676, -10.553], [-6.084, 10.769, -10.449], [-6.782, 7.144, -10.44], [0.075, 4.832, -8.927], [-4.199, 9.069, -8.832], [-8.417, 11.621, -8.69], [-4.25, 3.21, -8.525], [-8.419, 8.924, -8.676], [0.17, 2.025, -8.293], [-4.189, 6.18, -8.164], [-10.463, 8.311, -7.319], [-2.158, 8.351, -7.372], [-6.25, 8.412, -7.363], [2.083, 4.174, -7.367], [-2.072, 4.169, -7.397], [-6.242, 10.462, -5.905], [-2.086, 6.24, -5.904], [-6.29, 6.319, -5.912], [-10.441, 10.429, -5.902], [-2.078, 2.085, -5.923], [-8.351, 6.264, -4.326], [0.0, 6.264, -4.326], [-4.176, 6.264, -4.326], [-8.351, 10.439, -4.326], [0.0, 2.088, -4.326], [-8.351, 8.351, -2.748], [-4.176, 4.176, -2.748], [-4.176, 8.351, -2.748], [0.0, 0.0, -2.748], [0.0, 4.176, -2.748], [-10.439, 8.351, -1.374], [-2.088, 8.351, -1.374], [-6.264, 8.351, -1.374], [2.088, 4.176, -1.374], [-2.088, 4.176, -1.374], [-6.264, 10.439, -0.0], [-2.088, 6.264, -0.0], [-6.264, 6.264, -0.0], [-10.439, 10.439, -0.0], [-2.088, 2.088, -0.0], [-8.351, 6.264, 1.579], [0.0, 6.264, 1.579], [-4.176, 6.264, 1.579], [-8.351, 10.439, 1.579], [0.0, 2.088, 1.579], [-8.351, 8.351, 3.158], [-4.176, 4.176, 3.158], [-4.176, 8.351, 3.158], [0.0, 0.0, 3.158], [0.0, 4.176, 3.158], [-10.439, 8.351, 4.531], [-2.088, 8.351, 4.531], [-6.264, 8.351, 4.531], [2.088, 4.176, 4.531], [-2.088, 4.176, 4.531], [-6.248, 10.448, 5.914], [-2.099, 6.263, 5.895], [-6.286, 6.258, 5.901], [-10.467, 10.445, 5.908], [-2.064, 2.085, 5.929], [-0.008, 6.283, 7.468], [-4.19, 6.191, 7.454], [0.019, 2.106, 7.568], [-8.366, 10.425, 7.478], [-8.348, 6.275, 7.513], [4.194, 4.11, 9.104], [-4.184, 8.276, 8.983], [-4.168, 4.143, 9.119], [0.026, 4.287, 9.115], [-8.291, 8.383, 9.116], [-2.15, 8.26, 10.364], [2.06, 4.297, 10.574], [-6.172, 8.333, 10.47], [-2.116, 4.23, 10.559], [0.408, 2.009, 11.043], [-10.29, 8.189, 10.62], [-8.315, 10.595, 11.776], [-6.653, 6.179, 11.619], [-9.263, 6.12, 11.792], [-2.375, 2.198, 12.044], [-2.395, 6.32, 11.93], [-10.358, 9.018, 13.332], [1.214, 3.826, 13.397], [-4.624, 6.217, 13.445], [-7.348, 7.836, 14.315], [-0.384, 6.523, 13.67], [-0.49, 1.471, 13.961], [-6.019, 10.612, 14.268], [-7.423, 4.664, 14.399], [-2.21, 4.118, 14.673], [-8.83, 11.137, 15.151], [-4.633, 5.788, 16.495], [-1.038, 6.524, 16.907], [-2.235, 1.095, 16.487], [-6.429, 9.544, 17.141], [-9.897, 8.396, 16.961], [-2.622, 3.795, 18.177], [-7.298, 6.588, 17.695], [-9.003, 11.38, 18.278], [-4.473, 8.392, 19.227], [-8.242, 8.511, 19.99], [-12.578, 7.456, 21.258], [0.344, 2.2, 18.121], [-2.453, 1.019, 19.856], [-1.801, 5.834, 20.184], [-5.369, 5.124, 19.729]]}, "structure_relaxed_in_r2scan": {"lattice_angstrom": [[4.176, 4.176, 0.0], [-12.527, 8.351, 0.0], [-4.683, 4.25, 36.535]], "species": ["Sb", "Na", "Na", "Na", "Na", "Na", "Sb", "As", "Na", "Na", "Na", "Sb", "Sb", "Na", "Na", "Na", "Na", "Ga", "Ga", "Ga", "Ga", "Ga", "Na", "Na", "As", "As", "As", "As", "As", "Ga", "Ga", "Ga", "Ga", "Ga", "Sb", "Sb", "Sb", "Sb", "Sb", "Ga", "Ga", "Ga", "Ga", "Ga", "As", "As", "As", "As", "As", "Ga", "Ga", "Ga", "Ga", "Ga", "Sb", "Sb", "Sb", "Sb", "Sb", "Ga", "Ga", "Ga", "Ga", "Ga", "As", "As", "As", "As", "As", "Ga", "Ga", "Ga", "Ga", "Ga", "Sb", "Sb", "Sb", "Sb", "Sb", "Ga", "Ga", "Ga", "Ga", "Ga", "As", "As", "As", "As", "Na", "As", "Na", "Ga", "Ga", "Ga", "Ga", "Ga", "Na", "Sb", "Na", "Sb", "Sb", "Sb", "Na", "Na", "Na", "Na", "Na", "Na", "Na", "Na", "Sb", "Sb", "Sb", "Na", "Na", "Na", "Na", "Na", "Na", "Na"], "cartesian_positions_angstrom": [[1.562, 3.522, -14.586], [-5.806, 5.841, -13.662], [-7.968, 11.712, -13.763], [-8.762, 7.363, -14.356], [-1.143, 2.231, -13.713], [-0.321, 5.977, -13.888], [-6.163, 8.967, -13.516], [-3.138, 4.629, -13.336], [-3.822, 7.997, -11.698], [-9.209, 9.738, -11.514], [1.258, 3.579, -11.442], [0.106, 0.5, -11.002], [-4.78, 4.664, -11.023], [-1.772, 5.857, -10.878], [-2.164, 2.674, -10.528], [-6.078, 10.809, -10.45], [-6.76, 7.18, -10.452], [0.054, 4.843, -8.876], [-4.2, 9.072, -8.82], [-8.412, 11.592, -8.634], [-4.254, 3.21, -8.424], [-8.42, 8.907, -8.75], [0.143, 1.991, -8.243], [-4.204, 6.184, -8.141], [-10.446, 8.321, -7.317], [-2.175, 8.36, -7.335], [-6.26, 8.413, -7.364], [2.071, 4.154, -7.341], [-2.061, 4.17, -7.382], [-6.24, 10.462, -5.905], [-2.084, 6.241, -5.888], [-6.292, 6.35, -5.898], [-10.442, 10.406, -5.888], [-2.082, 2.065, -5.908], [-8.351, 6.264, -4.326], [0.0, 6.264, -4.326], [-4.176, 6.264, -4.326], [-8.351, 10.439, -4.326], [0.0, 2.088, -4.326], [-8.351, 8.351, -2.748], [-4.176, 4.176, -2.748], [-4.176, 8.351, -2.748], [0.0, 0.0, -2.748], [0.0, 4.176, -2.748], [-10.439, 8.351, -1.374], [-2.088, 8.351, -1.374], [-6.264, 8.351, -1.374], [2.088, 4.176, -1.374], [-2.088, 4.176, -1.374], [-6.264, 10.439, 0.0], [-2.088, 6.264, 0.0], [-6.264, 6.264, 0.0], [-10.439, 10.439, 0.0], [-2.088, 2.088, 0.0], [-8.351, 6.264, 1.579], [0.0, 6.264, 1.579], [-4.176, 6.264, 1.579], [-8.351, 10.439, 1.579], [0.0, 2.088, 1.579], [-8.351, 8.351, 3.158], [-4.176, 4.176, 3.158], [-4.176, 8.351, 3.158], [0.0, 0.0, 3.158], [0.0, 4.176, 3.158], [-10.439, 8.351, 4.531], [-2.088, 8.351, 4.531], [-6.264, 8.351, 4.531], [2.088, 4.176, 4.531], [-2.088, 4.176, 4.531], [-6.247, 10.447, 5.92], [-2.108, 6.262, 5.898], [-6.284, 6.259, 5.907], [-10.468, 10.446, 5.91], [-2.071, 2.078, 5.932], [-0.016, 6.285, 7.456], [-4.194, 6.191, 7.459], [0.014, 2.109, 7.556], [-8.368, 10.427, 7.459], [-8.346, 6.28, 7.512], [4.197, 4.113, 9.078], [-4.176, 8.282, 8.989], [-4.16, 4.131, 9.117], [0.02, 4.286, 9.106], [-8.316, 8.394, 9.104], [-2.128, 8.243, 10.374], [2.063, 4.281, 10.557], [-6.191, 8.34, 10.454], [-2.122, 4.221, 10.565], [0.387, 2.017, 11.027], [-10.312, 8.198, 10.603], [-8.317, 10.621, 11.759], [-6.661, 6.182, 11.588], [-9.263, 6.127, 11.757], [-2.403, 2.164, 12.019], [-2.406, 6.313, 11.942], [-10.367, 9.102, 13.334], [1.231, 3.766, 13.398], [-4.634, 6.327, 13.448], [-7.276, 7.93, 14.23], [-0.38, 6.384, 13.658], [-0.529, 1.459, 13.956], [-5.919, 10.684, 14.289], [-7.428, 4.729, 14.388], [-2.281, 4.084, 14.568], [-8.748, 11.159, 15.132], [-4.653, 5.77, 16.477], [-1.048, 6.461, 16.806], [-2.271, 1.084, 16.429], [-6.35, 9.544, 17.117], [-9.779, 8.39, 16.907], [-2.662, 3.749, 18.198], [-7.244, 6.622, 17.804], [-9.057, 11.348, 18.278], [-4.435, 8.392, 19.27], [-8.246, 8.531, 19.993], [-12.599, 7.478, 21.236], [0.316, 2.17, 18.001], [-2.482, 1.002, 19.819], [-1.781, 5.893, 20.096], [-5.321, 5.132, 19.77]]}}, {"contact_face": "(100)", "contact_strains_percent": [-1.1, -1.1], "area_angstrom2": 87.2, "formula": "As25Ga43Na35Sb27", "electron_barrier_eV": 0.07, "hole_barrier_eV": 0.35, "interface_energy_J_per_m2": -1.05, "rough_electron_barriers_at_the_semiconductors_upper_and_lower_faces_from_the_field_in_its_middle_eV": [0.12, 0.01], "k_mesh": [4, 4, 1], "largest_force_eV_per_angstrom": 0.058, "relaxation_settled": true, "thickest_mixed_layer_angstrom": 7.2, "contact_atoms": 35, "contact_atoms_over_3.6_angstrom_from_the_semiconductors": 2, "structure_from_the_learned_potential": {"lattice_angstrom": [[4.176, 8.351, 0.0], [-8.351, 4.176, 0.0], [-4.152, -1.502, 39.821]], "species": ["As", "Na", "Sb", "Ga", "Na", "Na", "As", "As", "Na", "Na", "As", "As", "Na", "Na", "Ga", "Na", "Ga", "Na", "Ga", "Na", "Sb", "Sb", "Sb", "Sb", "Sb", "Ga", "Ga", "Ga", "Ga", "Ga", "As", "As", "As", "As", "As", "Ga", "Ga", "Ga", "Ga", "Ga", "Sb", "Sb", "Sb", "Sb", "Sb", "Ga", "Ga", "Ga", "Ga", "Ga", "As", "As", "As", "As", "As", "Ga", "Ga", "Ga", "Ga", "Ga", "Sb", "Sb", "Sb", "Sb", "Sb", "Ga", "Ga", "Ga", "Ga", "Ga", "As", "As", "As", "As", "As", "Ga", "Ga", "Ga", "Ga", "Ga", "Sb", "Sb", "Sb", "Sb", "Sb", "Ga", "Ga", "Ga", "Ga", "Ga", "As", "As", "As", "As", "As", "Na", "Na", "Ga", "Ga", "Ga", "Ga", "Sb", "Sb", "Sb", "Na", "Na", "Sb", "Na", "Na", "Na", "Na", "Na", "Na", "Sb", "Sb", "Na", "Na", "Na", "Na", "Na", "Na", "Na", "Na", "Na", "Na", "Na", "Na", "Na", "Na", "Na"], "cartesian_positions_angstrom": [[-2.597, 6.704, -17.736], [1.406, 3.138, -16.179], [-7.045, 3.915, -15.987], [-1.162, 6.115, -15.868], [-4.026, 2.34, -14.76], [-4.067, 5.66, -14.844], [-1.509, 3.82, -15.102], [0.516, 7.749, -15.139], [-5.154, 10.664, -14.476], [0.049, 1.735, -13.667], [-5.61, 7.82, -13.593], [-5.983, 3.884, -13.299], [0.375, 5.29, -13.372], [-0.742, 8.122, -12.625], [-3.593, 8.343, -12.384], [-2.345, 3.974, -12.015], [-5.978, 5.89, -11.814], [2.012, 8.263, -11.131], [-2.288, 10.482, -11.668], [1.986, 4.368, -10.775], [-0.035, 2.065, -10.464], [0.018, 10.41, -10.373], [-0.407, 6.236, -10.272], [-3.738, 6.324, -10.369], [-4.359, 10.512, -10.128], [-0.076, 4.141, -8.698], [-0.075, 8.344, -8.683], [-4.14, 4.164, -8.717], [0.049, 0.125, -8.636], [-4.102, 8.361, -8.604], [-6.219, 4.231, -7.305], [2.071, 4.16, -7.326], [2.072, 8.363, -7.322], [-2.098, 4.127, -7.272], [-2.072, 8.37, -7.216], [-2.085, 10.486, -5.898], [-6.261, 6.29, -5.905], [2.089, 6.267, -5.935], [-2.098, 2.054, -5.896], [-2.086, 6.243, -5.899], [-4.176, 2.088, -4.326], [-4.176, 6.264, -4.326], [-4.176, 10.439, -4.326], [0.0, 2.088, -4.326], [0.0, 6.264, -4.326], [-4.176, 4.176, -2.748], [-4.176, 8.351, -2.748], [0.0, 0.0, -2.748], [0.0, 4.176, -2.748], [0.0, 8.351, -2.748], [-6.264, 4.176, -1.374], [2.088, 4.176, -1.374], [2.088, 8.351, -1.374], [-2.088, 4.176, -1.374], [-2.088, 8.351, -1.374], [-2.088, 10.439, -0.0], [-6.264, 6.264, -0.0], [2.088, 6.264, -0.0], [-2.088, 2.088, -0.0], [-2.088, 6.264, -0.0], [-4.176, 2.088, 1.579], [-4.176, 6.264, 1.579], [-4.176, 10.439, 1.579], [0.0, 2.088, 1.579], [0.0, 6.264, 1.579], [-4.176, 4.176, 3.158], [-4.176, 8.351, 3.158], [0.0, 0.0, 3.158], [0.0, 4.176, 3.158], [0.0, 8.351, 3.158], [-6.264, 4.176, 4.531], [2.088, 4.176, 4.531], [2.088, 8.351, 4.531], [-2.088, 4.176, 4.531], [-2.088, 8.351, 4.531], [-2.081, 10.442, 5.923], [-6.286, 6.264, 5.88], [2.116, 6.261, 5.926], [-2.131, 2.09, 5.918], [-2.07, 6.264, 5.883], [-4.179, 6.234, 7.418], [0.002, 6.186, 7.487], [-0.02, 2.153, 7.463], [-4.147, 10.465, 7.534], [-4.196, 2.084, 7.564], [-0.034, 8.232, 9.061], [-4.182, 8.257, 9.018], [-8.3, 4.314, 9.057], [-4.19, 4.264, 9.111], [-0.041, 4.156, 9.17], [2.119, 8.285, 10.45], [-2.14, 8.196, 10.469], [2.089, 4.273, 10.463], [-6.233, 4.362, 10.544], [-2.124, 4.075, 10.622], [-0.409, 10.391, 11.056], [-3.693, 10.477, 10.893], [2.229, 6.252, 12.037], [-2.156, 6.235, 11.911], [-6.177, 6.447, 11.866], [-1.88, 1.854, 12.018], [-0.005, 6.664, 13.532], [0.167, 2.178, 13.576], [-4.198, 6.301, 13.714], [-6.007, 3.733, 13.555], [-2.074, 4.163, 14.322], [0.4, 9.538, 13.96], [2.014, 4.475, 14.526], [3.126, 7.767, 14.261], [-2.715, 8.971, 13.745], [-0.028, 6.45, 16.715], [-6.239, 5.507, 16.081], [-0.955, 1.527, 16.587], [-3.363, 10.988, 16.57], [0.987, 3.652, 18.092], [-4.608, 2.095, 16.804], [-6.989, 4.548, 19.109], [-2.313, 4.563, 18.546], [-4.015, 7.845, 16.709], [2.839, 6.125, 18.479], [-2.968, 0.794, 19.834], [-5.364, 7.3, 20.488], [-0.415, 2.728, 20.898], [0.322, 5.915, 20.714], [-2.241, 8.712, 19.306], [-8.718, 2.924, 21.959], [-3.096, 5.232, 21.942], [-6.572, 7.498, 23.959], [-1.564, 7.937, 23.176], [-5.372, 2.66, 21.651]]}, "structure_relaxed_in_r2scan": {"lattice_angstrom": [[4.176, 8.351, 0.0], [-8.351, 4.176, 0.0], [-4.081, -1.491, 39.954]], "species": ["As", "Na", "Sb", "Ga", "Na", "Na", "As", "As", "Na", "Na", "As", "As", "Na", "Na", "Ga", "Na", "Ga", "Na", "Ga", "Na", "Sb", "Sb", "Sb", "Sb", "Sb", "Ga", "Ga", "Ga", "Ga", "Ga", "As", "As", "As", "As", "As", "Ga", "Ga", "Ga", "Ga", "Ga", "Sb", "Sb", "Sb", "Sb", "Sb", "Ga", "Ga", "Ga", "Ga", "Ga", "As", "As", "As", "As", "As", "Ga", "Ga", "Ga", "Ga", "Ga", "Sb", "Sb", "Sb", "Sb", "Sb", "Ga", "Ga", "Ga", "Ga", "Ga", "As", "As", "As", "As", "As", "Ga", "Ga", "Ga", "Ga", "Ga", "Sb", "Sb", "Sb", "Sb", "Sb", "Ga", "Ga", "Ga", "Ga", "Ga", "As", "As", "As", "As", "As", "Na", "Na", "Ga", "Ga", "Ga", "Ga", "Sb", "Sb", "Sb", "Na", "Na", "Sb", "Na", "Na", "Na", "Na", "Na", "Na", "Sb", "Sb", "Na", "Na", "Na", "Na", "Na", "Na", "Na", "Na", "Na", "Na", "Na", "Na", "Na", "Na", "Na"], "cartesian_positions_angstrom": [[-2.581, 6.717, -17.761], [1.41, 3.124, -16.207], [-7.017, 3.937, -15.979], [-1.198, 6.128, -15.877], [-4.062, 2.374, -14.82], [-4.125, 5.644, -14.882], [-1.508, 3.849, -15.072], [0.481, 7.735, -15.141], [-5.146, 10.68, -14.534], [0.053, 1.721, -13.672], [-5.59, 7.821, -13.565], [-5.99, 3.899, -13.24], [0.392, 5.288, -13.381], [-0.71, 8.137, -12.607], [-3.561, 8.327, -12.367], [-2.37, 3.954, -11.985], [-6.005, 5.906, -11.781], [2.011, 8.239, -11.057], [-2.283, 10.464, -11.655], [1.974, 4.384, -10.752], [-0.073, 2.073, -10.446], [0.007, 10.387, -10.353], [-0.415, 6.227, -10.241], [-3.788, 6.331, -10.355], [-4.342, 10.496, -10.104], [-0.072, 4.131, -8.682], [-0.078, 8.334, -8.667], [-4.106, 4.157, -8.732], [0.066, 0.125, -8.642], [-4.109, 8.351, -8.584], [-6.199, 4.231, -7.31], [2.074, 4.151, -7.31], [2.083, 8.356, -7.318], [-2.092, 4.12, -7.261], [-2.07, 8.367, -7.201], [-2.083, 10.49, -5.902], [-6.258, 6.281, -5.904], [2.091, 6.262, -5.935], [-2.098, 2.039, -5.896], [-2.086, 6.238, -5.898], [-4.176, 2.088, -4.326], [-4.176, 6.264, -4.326], [-4.176, 10.439, -4.326], [0.0, 2.088, -4.326], [0.0, 6.264, -4.326], [-4.176, 4.176, -2.748], [-4.176, 8.351, -2.748], [0.0, 0.0, -2.748], [0.0, 4.176, -2.748], [0.0, 8.351, -2.748], [-6.264, 4.176, -1.374], [2.088, 4.176, -1.374], [2.088, 8.351, -1.374], [-2.088, 4.176, -1.374], [-2.088, 8.351, -1.374], [-2.088, 10.439, 0.0], [-6.264, 6.264, 0.0], [2.088, 6.264, 0.0], [-2.088, 2.088, 0.0], [-2.088, 6.264, 0.0], [-4.176, 2.088, 1.579], [-4.176, 6.264, 1.579], [-4.176, 10.439, 1.579], [0.0, 2.088, 1.579], [0.0, 6.264, 1.579], [-4.176, 4.176, 3.158], [-4.176, 8.351, 3.158], [0.0, 0.0, 3.158], [0.0, 4.176, 3.158], [0.0, 8.351, 3.158], [-6.264, 4.176, 4.531], [2.088, 4.176, 4.531], [2.088, 8.351, 4.531], [-2.088, 4.176, 4.531], [-2.088, 8.351, 4.531], [-2.075, 10.442, 5.926], [-6.289, 6.261, 5.886], [2.112, 6.259, 5.931], [-2.13, 2.088, 5.921], [-2.067, 6.267, 5.888], [-4.18, 6.245, 7.411], [0.0, 6.186, 7.484], [-0.026, 2.16, 7.457], [-4.144, 10.465, 7.521], [-4.194, 2.087, 7.556], [-0.028, 8.232, 9.055], [-4.189, 8.267, 9.019], [-8.299, 4.313, 9.043], [-4.182, 4.273, 9.1], [-0.044, 4.154, 9.176], [2.119, 8.27, 10.434], [-2.138, 8.194, 10.456], [2.081, 4.295, 10.455], [-6.231, 4.385, 10.518], [-2.129, 4.072, 10.616], [-0.42, 10.401, 11.04], [-3.655, 10.487, 10.899], [2.288, 6.263, 12.063], [-2.154, 6.241, 11.912], [-6.189, 6.467, 11.853], [-1.881, 1.839, 11.991], [0.002, 6.683, 13.505], [0.152, 2.158, 13.556], [-4.214, 6.294, 13.678], [-6.038, 3.733, 13.54], [-2.065, 4.172, 14.301], [0.361, 9.541, 13.906], [1.986, 4.459, 14.545], [3.119, 7.77, 14.302], [-2.776, 8.996, 13.736], [-0.025, 6.468, 16.707], [-6.222, 5.484, 16.087], [-0.955, 1.507, 16.672], [-3.368, 10.981, 16.545], [1.029, 3.626, 18.09], [-4.617, 2.06, 16.766], [-6.883, 4.474, 19.123], [-2.242, 4.523, 18.561], [-4.016, 7.822, 16.702], [2.834, 6.18, 18.495], [-3.036, 0.847, 19.839], [-5.338, 7.338, 20.477], [-0.351, 2.675, 20.888], [0.339, 5.946, 20.712], [-2.285, 8.774, 19.293], [-8.766, 2.968, 21.933], [-3.136, 5.254, 21.977], [-6.506, 7.554, 23.951], [-1.509, 7.912, 23.233], [-5.431, 2.602, 21.795]]}}], "notes_on_the_results": {"notes": ["in cells 1 and 2 the two interfaces together are rich in the semiconductor's anions, as the search could choose among a face's endings and add atoms; a real contact with fewer to draw on could have another barrier", "in cell 1 none of the contact's atoms is clear of the semiconductor's, so the Fermi level is the reacted layer's, which needn't be a metal", "at electron barriers under 0.19 eV the Fermi level is inside r²SCAN's own conduction band, whose electrons may hold the barrier up", "in all of its cells the two crystals have mixed, so the interface isn't abrupt: the barrier there is that of the mixed layer found, and not of the contact's own crystal and face, and the interface energy includes the heat of that reaction, as far as this thin cell and short search let it go", "the search could add or remove atoms at the chemical potentials given, as if from a reservoir, and the interface energy includes what that gained; had the two crystals been their only source, with pure elements left over or the alloy's proportions shifted, the same cells would give −1.01 J/m², or less if those elements reacted in turn", "in cells 1 and 2 the thin contact has sheared, changed its structure or lost its order, as most atoms in its middle have left its crystal's sites, and the interface energy includes what that gained", "along (001) this ordered alloy is a stack of pure planes, and the search tried only three of each face's four endings, so which parent compound's layer meets the contact, and a surplus of up to a plane, may come from that limit or from only a slight preference"]}, "run_times": ["structure search with the learned potential PET-MAD, 4 runs (88 to 130 atoms): 305 to 425 s each on 16 vCPUs (Intel Xeon).", "r²SCAN relaxation of a contact's cell in our DFT code, 2 runs (120 to 130 atoms): 157 to 503 s each on 16 vCPUs (Intel Xeon).", "r²SCAN single point of a contact's cell in our DFT code, 2 runs (120 to 130 atoms): 52 to 138 s each on 32 vCPUs (AMD EPYC).", "r²SCAN single point of the bulk semiconductor in our DFT code (4 atoms): 6 s on 16 vCPUs (Intel Xeon).", "r²SCAN single points of the bulk references in our DFT code, 5 runs (1 to 4 atoms): 5 to 9 s each on 8 vCPUs (AMD EPYC, Intel Xeon)."]}